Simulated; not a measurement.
{"material": "amorphous Ge₄₂Se₅₈", "family": "infrared chalcogenide glasses", "design": {"base": "Ge", "second": "Se", "second_percent": 58, "third": null, "third_percent": 0, "fourth": null, "fourth_percent": 0}, "nominal_atomic_percent": {"Ge": 42.0, "Se": 58.0}, "method": "One cell of this glass, which learned potentials quenched from the melt and DFT then relaxed. One cell's values scatter about the glass's. The melts were cooled under a load, which was chosen to bring six trial glasses near their measured densities. So fast a quench leaves more disorder than a real glass has, and the composition may really crystallise or unmix. VASP then calculated the cells in r²SCAN+rVV10 at one k-point, without spin. A learned potential proposes how the ions follow a strain or a field, and directions in which it slides are pinned. That can leave one cell's modulus a fifth too high. The moduli are Voigt's averages, an upper bound. Neighbours are counted within 0.4 Å of the sum of their covalent radii but not across four-membered rings, and their means are over the atoms. The mean bond length averages each kind of bond's median. The formation energy is from the elements' crystals and molecules, with no correction. The electrons' responses are plain r²SCAN's. The spectrum is of independent electrons on a finer mesh, with the empty bands raised by HSE06's shift. Tauc's line is fitted where α is 100,000 to 400,000 per cm. The index is at 1550 nm, from that spectrum alone. The index leaves out the defects' absorption, below the Tauc gap or under 0.25 eV in r²SCAN. A nearly gapless cell's index can be a fifth from the others'.", "check_against_measurements": {"summary": "Against measurements on chalcogenide films and glasses, this method's mean error, and its root-mean-square error in a change, were: density 3% low and 4% (32 cases, and 1 with no value); Young's modulus 14% low and 20% (32 cases); index 7% high and 11% (18 cases); dielectric constant κ 4% high and 24% (8 cases, and 2 with no value); Tauc gap 22% low and 29% (27 cases). Over amorphous materials of all sorts, they were 1% high and 2% for 50 bond lengths, and 1% high and 13% for 53 coordination numbers. Between like materials the Tauc gap did no better than predicting no change. There were too few cases to judge dielectric constant κ. No formation energy or thermal conductivity was compared.", "properties": {"density": {"bar": "met", "least_change_taken_as_resolved": "10%"}, "Young's modulus": {"bar": "missed, with an error in a change of 20%, against a bar of 13% and 44% for predicting no change", "least_change_taken_as_resolved": "22%"}, "refractive index": {"bar": "missed, with an error in a change of 11%, against a bar of 3.5% and 22% for predicting no change", "least_change_taken_as_resolved": "13%"}, "mean bond length": {"bar": "missed, with an error in a change of 2.7% among films, against a bar of 2% and 22% for predicting no change", "least_change_taken_as_resolved": "4%"}, "mean coordination number": {"bar": "missed, with an error in a change of 13% (15% among films), against a bar of 10% and 69% for predicting no change", "least_change_taken_as_resolved": "17%"}}, "failed": {"Tauc gap, between like materials": "an error in a change of 29%, against a bar of 9% and 24% for predicting no change"}}, "atoms_in_the_cell": {"Ge": 42, "Se": 58}, "density_g_per_cm3": 4.504, "youngs_modulus_gpa": 20.897, "mean_coordination": 2.84, "mean_bond_length_angstrom": 2.425, "formation_energy_ev_per_atom": -0.171, "static_dielectric_constant": 12.914, "refractive_index": 2.82, "tauc_gap_ev": 1.363, "bulk_modulus_gpa": 15.997, "shear_modulus_gpa": 8.148, "electronic_dielectric_constant": 7.564, "hse06_gap_between_levels_at_gamma_ev": 1.626, "failures": [], "structure_from_the_learned_potential": {"cubic_cell_side_angstrom": 14.041, "positions_angstrom": {"Ge": [[2.583, 0.719, 4.462], [7.211, 2.883, 7.591], [10.221, 13.493, 13.375], [13.449, 6.329, 12.078], [10.377, 1.412, 9.381], [2.802, 3.46, 12.286], [2.357, 8.348, 11.374], [13.659, 2.21, 11.403], [8.603, 11.681, 10.597], [9.727, 12.95, 3.867], [0.587, 13.169, 0.713], [13.769, 4.436, 0.96], [3.799, 11.979, 5.483], [4.711, 8.697, 8.619], [4.207, 6.024, 3.015], [13.829, 7.327, 6.035], [5.905, 5.334, 9.561], [9.905, 9.444, 0.162], [1.631, 4.265, 4.852], [6.574, 9.364, 13.763], [13.263, 10.506, 13.428], [11.033, 12.92, 1.681], [8.103, 4.657, 4.786], [3.081, 0.157, 8.009], [6.292, 4.214, 1.009], [2.916, 0.182, 0.767], [11.238, 5.305, 3.324], [11.063, 12.294, 7.091], [11.175, 4.633, 9.777], [0.466, 11.114, 7.143], [2.861, 13.96, 11.452], [7.292, 11.424, 5.034], [0.853, 5.68, 2.883], [3.145, 10.746, 13.977], [7.251, 6.236, 6.497], [7.235, 8.062, 10.908], [7.623, 5.603, 2.587], [7.887, 1.83, 0.131], [6.203, 1.453, 10.441], [13.29, 8.515, 9.287], [11.405, 1.706, 13.17], [7.272, 9.464, 8.119]], "Se": [[13.122, 14.037, 2.324], [7.354, 13.359, 3.685], [7.18, 3.771, 12.91], [4.134, 5.134, 0.798], [0.846, 5.355, 6.821], [9.701, 6.491, 1.884], [1.109, 10.782, 1.244], [1.36, 7.117, 13.176], [13.345, 12.86, 6.185], [7.788, 13.738, 13.212], [1.028, 2.054, 5.643], [8.411, 8.237, 6.35], [12.045, 5.542, 13.789], [12.985, 7.056, 3.664], [4.344, 8.797, 0.45], [7.237, 2.529, 5.258], [9.991, 2.778, 11.315], [2.866, 11.579, 7.703], [4.774, 13.53, 9.798], [4.533, 12.473, 0.774], [4.02, 4.325, 4.695], [13.681, 4.597, 10.423], [5.041, 2.981, 8.621], [1.155, 9.252, 5.748], [2.376, 7.513, 3.089], [1.972, 2.011, 10.316], [6.425, 10.376, 11.585], [9.258, 9.532, 9.544], [6.374, 2.034, 1.943], [2.355, 10.722, 11.692], [10.477, 0.247, 5.66], [1.442, 7.619, 9.302], [9.965, 2.291, 1.071], [13.5, 10.851, 9.293], [8.042, 0.905, 8.592], [8.277, 4.899, 8.368], [12.001, 7.979, 11.195], [6.161, 7.329, 3.35], [11.645, 2.864, 8.073], [9.465, 10.618, 4.491], [0.793, 2.651, 13.664], [10.394, 4.716, 5.426], [7.185, 11.787, 7.377], [4.499, 7.413, 10.872], [3.054, 1.85, 2.466], [11.755, 10.611, 1.572], [13.516, 12.939, 12.726], [10.357, 11.27, 12.373], [1.979, 12.507, 4.055], [4.618, 0.221, 5.83], [12.529, 3.372, 2.713], [7.584, 7.302, 13.257], [11.987, 7.675, 7.464], [4.13, 1.446, 13.075], [5.014, 6.438, 7.453], [5.182, 10.301, 4.551], [7.925, 10.452, 1.28], [11.199, 13.316, 9.545]]}}, "structure_relaxed_by_dft": {"cubic_cell_side_angstrom": 14.117, "positions_angstrom": {"Ge": [[2.62, 0.747, 4.342], [7.322, 2.979, 7.734], [10.416, 13.516, 13.418], [13.341, 6.122, 12.341], [10.429, 1.388, 9.309], [2.57, 3.869, 11.422], [2.319, 8.038, 11.67], [13.913, 2.111, 10.726], [8.86, 12.116, 10.533], [9.87, 12.99, 3.747], [0.669, 13.028, 0.933], [13.813, 4.024, 1.19], [3.804, 12.151, 5.586], [5.013, 8.716, 9.434], [4.099, 5.992, 3.023], [13.746, 7.212, 6.207], [5.874, 5.311, 9.787], [9.988, 9.434, 0.041], [1.432, 4.291, 4.759], [6.591, 9.469, 13.778], [13.488, 10.393, 13.529], [11.201, 12.887, 1.625], [7.998, 4.856, 4.971], [2.883, 0.06, 8.503], [6.461, 4.29, 1.041], [2.814, 0.089, 0.548], [11.176, 5.551, 3.618], [11.089, 12.147, 7.0], [11.21, 4.589, 9.788], [0.593, 10.9, 7.304], [2.631, 0.66, 12.197], [7.347, 11.688, 4.907], [0.57, 5.772, 2.863], [3.165, 10.629, 0.022], [7.211, 6.416, 6.714], [7.181, 8.847, 10.773], [7.588, 5.731, 2.735], [8.209, 1.906, 0.111], [6.037, 1.487, 10.649], [13.413, 8.389, 9.539], [11.73, 1.58, 13.038], [7.131, 9.79, 7.828]], "Se": [[13.218, 13.952, 2.441], [7.546, 13.595, 3.549], [7.65, 4.0, 13.124], [4.243, 5.068, 0.829], [0.516, 5.127, 6.819], [9.675, 6.656, 2.085], [1.149, 10.587, 1.369], [1.155, 6.95, 13.453], [13.442, 12.541, 6.239], [7.98, 13.877, 13.277], [0.9, 2.012, 5.372], [8.412, 8.366, 6.263], [12.016, 5.212, 14.02], [12.915, 7.294, 3.879], [4.485, 8.765, 0.595], [7.226, 2.691, 5.382], [10.111, 2.668, 11.319], [3.008, 11.303, 7.703], [4.847, 13.622, 9.788], [4.489, 12.471, 0.65], [3.847, 4.391, 4.77], [13.667, 4.682, 10.427], [5.134, 3.061, 8.71], [1.276, 8.902, 6.139], [2.288, 7.494, 2.995], [1.961, 2.431, 9.4], [6.273, 10.855, 11.863], [9.086, 9.749, 9.493], [6.622, 2.084, 1.873], [2.3, 10.432, 11.889], [10.794, 0.078, 5.556], [1.481, 7.464, 9.534], [10.37, 2.123, 0.981], [13.633, 10.73, 9.448], [8.283, 0.944, 8.408], [8.342, 5.037, 8.504], [12.026, 7.894, 11.41], [6.0, 7.354, 3.49], [11.817, 2.809, 8.086], [9.444, 10.671, 4.367], [0.991, 2.487, 12.901], [10.263, 5.081, 5.72], [7.37, 12.141, 7.211], [4.428, 7.026, 11.462], [3.118, 1.757, 2.271], [11.807, 10.535, 1.524], [13.712, 12.826, 12.955], [10.436, 11.312, 12.346], [2.021, 12.578, 4.085], [4.483, 0.32, 5.903], [12.376, 3.599, 3.188], [7.772, 7.625, 12.783], [12.009, 7.615, 7.75], [4.413, 2.402, 12.403], [5.049, 6.703, 7.796], [5.252, 10.573, 4.526], [8.021, 10.303, 1.303], [11.164, 13.275, 9.524]]}}, "run_times": ["melt and quench on a learned NEP in LAMMPS, and an anneal on PET-MAD-S 1.6, 6 runs (100 atoms): 879 to 1,271 s each on 4 vCPUs (AMD EPYC).", "r²SCAN+rVV10 relaxation in VASP, 6 runs (100 atoms): 599 to 1,491 s each on 16 vCPUs (AMD EPYC, Intel Xeon).", "r²SCAN response to a field in VASP, 4 runs (100 atoms): 952 to 1,137 s each on 16 vCPUs (Intel Xeon).", "r²SCAN+rVV10 force constants in VASP, 4 runs (100 atoms): 426 to 960 s each on 16 vCPUs (AMD EPYC, Intel Xeon).", "r²SCAN+rVV10 elastic constants in VASP, 6 runs (100 atoms): 595 to 1,159 s each on 16 vCPUs (AMD EPYC, Intel Xeon).", "HSE06 levels in VASP, 4 runs (100 atoms): 144 to 221 s each on 16 vCPUs (AMD EPYC, Intel Xeon).", "r²SCAN optical spectrum in VASP, 4 runs (100 atoms): 330 to 411 s each on 16 vCPUs (Intel Xeon)."]}